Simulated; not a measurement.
{"formula": "GeS", "space_group": "P2_1/m", "property": "self-trapping of a carrier as a small polaron", "of": {"carrier": "hole"}, "method": {"name": "r²SCAN+rVV10 supercell at one k-point, searched from several distortions in PBEsol, with the carrier's self-interaction avoided by taking its energy from an orbital of the distorted, neutral cell and its forces from a run with a twentieth of it", "program": "VASP 6.6.1, with our DFT code for the permittivities", "known_error": "In 34 cases in oxides and halides, of which only three were free holes, it agreed with measurement on whether a carrier traps itself."}, "notes": ["A starting distortion around a single atom was calculated for S and Ge."], "caution": "Some of these results are doubtful; see the notes after them.", "values": {"trapping_energy_eV": 0.0}, "structure": {"cell": {"a": 4.495, "b": 3.636, "c": 5.639, "beta": 110.66}, "sites": [["Ge", "2e", 0.2421, 0.25, 0.389], ["S", "2e", 0.1326, 0.25, 0.7771]], "relaxed_in": "r²SCAN+rVV10", "starting_structure": "a calculated one from the Alexandria database"}, "ground_state": {"method": "r²SCAN+rVV10", "program": "our DFT code", "energy_above_hull_meV_per_atom": 50, "magnetic_order": "none"}, "notes_on_the_results": {"notes": ["The perfect crystal gains by a distortion that a defect or a carrier set off in another calculation, so it is probably unstable at 0 K, and these numbers are for the undistorted form.", "The supercell has 48 atoms, and its images lie 10.6 Å apart. In that cell, at one mean-value k-point, away from Γ, VASP relaxed four starting distortions with PBEsol, in which none bound the hole, and then the likeliest of them with r²SCAN+rVV10. In r²SCAN+rVV10, at that k-point, the undistorted cell's highest filled orbital is 58% on S and 42% on Ge, counting only what lies within spheres about the atoms.", "No self-trapped hole was found. From the likeliest starting structure it spread too far to count as localised in both functionals, even when the forces that it exerts on the atoms were artificially increased. So the trapping energy is given as 0. A large polaron, wider than the cell, isn't ruled out.", "The remaining notes are on the crystal's structure and ground state.", "Another structure of this formula, a measured one (COD 2107064) in space group Pnma, whose strongest bonds, judged by their lengths, form layers, lies 30 meV per atom below the crystal.", "In r²SCAN+rVV10, a gap as narrow as this crystal's is often half the real one, or less."]}, "run_times": {"this_property": ["Our DFT code, r²SCAN single point, 2 runs (4 atoms): 4 s (96 k-points) and 8 s (420 k-points) on 4 vCPUs (AMD EPYC).", "Our DFT code, r²SCAN single point with band energies, 4 runs (4 atoms, 270 k-points): from 5 s (bands at 20 k-points) to 10 s (bands at 390 k-points) on 4 vCPUs (AMD EPYC), summing to 29 s.", "Our DFT code, r²SCAN DFPT Γ-point phonons, permittivity and Born charges with their ground state (4 atoms, 420 k-points, further k-points of its own for the field's response): 32 s on 16 vCPUs (AMD EPYC)."]}}